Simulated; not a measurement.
{"material": "amorphous SiO₂/largely crystalline HfO₂ with an oxide layer of 50% Gd and 50% Y", "family": "dipole layers between amorphous silica and largely crystalline hafnia", "design": {"dopant": "Y", "codopant": "Gd", "share": 50}, "added_cations_1e14_per_cm2": {"Gd": 3.63, "Y": 3.63}, "method": "Learned potentials made this structure. NEP89 quenched the two films, and PET-MAD relaxed them, and then, with every mass set to 25 u, melted the middle of the stack at 5000 K, held it at 3200 K for 4.5 ps, cooled it to 1400 K in 9 ps and then to 100 K, and relaxed it. r²SCAN in VASP at 420 eV (PAW, Γ point, dipole correction) then relaxed it for up to 12 steps, towards 0.12 eV/Å. Atoms tagged 0 stayed where the potentials put them, and those tagged 2 moved as one body. A threshold shift is the vacuum step of a blank, which is the same stack with a layer of HfO₂, less this stack's. The learned potential is poor for open 4f shells, so it melted Y in place of Gd, and only the DFT relaxation tells the two apart. There Gd is trivalent, with its 4f electrons held in the core, so their levels are left out of the gap. Our DFT code has no PAW file of Eu, Gd or Yb with 4f in the core, so VASP calculated these cells. The undoped ones are our DFT code's.", "check_against_measurements": "This method missed its check: for six elements, differences between mean shifts were 0.32 V off, where 0.25 was allowed and predicting no change gives 0.44. That supports a large change's direction, and not its size. The other quantities are unchecked. Measured with Gd alone, in other stacks: about −0.35 V from a cap of unknown dose, though +0.11 V without the gate's silicon overlayer (Caraveo-Frescas et al., Applied Physics Letters, 2012). Measured with Y alone, in other stacks: −0.14 V for 0.1 nm of its oxide, and −0.22 V for 0.7 nm (Zheng et al., IEEE Transactions on Electron Devices, 2022).", "limits": "There is no silicon channel, gate metal or fixed charge, and the layer was put at the interface by hand. The potentials have no explicit long-range electrostatics. PET-MAD's energies favour large dipoles more than r²SCAN's do, so it probably exaggerates differences between layers. The slab's free faces can set its gap. The melt's height is fixed by an assumed volume for each oxide, which the added thickness mostly repeats.", "note": "This is one small glass. Its step scatters from glass to glass by 0.6 to 1.2 V, depending on the layer, so only the mean of many is a prediction. A state's shares are of its weight inside VASP's PAW spheres, and another division would give other shares.", "zero_of_the_shifts": "The blank only adds HfO₂ to HfO₂, which should shift nothing, yet its vacuum step lies 0.26 ± 0.05 V from that of the stack with no layer, for an unknown cause. So the zero of these shifts is unsure by about that much, and those from the blank were mostly more negative than the measured ones.", "threshold_shift_of_all_cells_V": {"mean": -0.5, "standard_error": 0.072, "cells": 128, "mean_from_the_stack_with_no_layer": -0.236}, "r2SCAN": {"vacuum_step_hafnia_less_silica_eV": -1.363, "slab_gap_eV": 4.183, "highest_filled_state_shares": {"O": 0.93, "Si": 0.0, "Hf": 0.07, "Gd": 0.0, "Y": 0.0}, "lowest_empty_state_shares": {"O": 0.2, "Si": 0.02, "Hf": 0.33, "Gd": 0.22, "Y": 0.23}, "threshold_shift_V": -0.157, "largest_force_left_eV_per_angstrom": 0.157, "dopants": {"Gd": {"effective_coordination_number": 5.68, "oxygen_bond_angstrom": 2.338, "share_of_its_oxygens_on_Si": 0.4, "share_of_its_oxygens_on_Hf": 0.7}, "Y": {"effective_coordination_number": 4.68, "oxygen_bond_angstrom": 2.23, "share_of_its_oxygens_on_Si": 0.59, "share_of_its_oxygens_on_Hf": 0.41}}, "Si_O_Si_bridges": 41, "oxygens_on_one_Si": 14, "O_O_bonds": 0}, "structure_from_the_learned_potentials": {"cell_angstrom": [10.5, 10.5, 29.0], "elements": "O Si O Si O O O Si O O Si Si O O Si Si O Si O Si O O O O O O Si O O Si Si O Si O O O O O O O O O Si O Si Si Si Si O O O O O O O O Si Si O O O O Si Si O O Si O O O O Si O O Hf O Hf O O O O O O O Hf Hf O Hf O O O O O O O O O O O Hf O Hf O O O Hf Hf O Hf O Hf O O O O Hf O O O O O Hf Hf Hf O Hf O Hf O O O O O Hf Hf O Hf Hf Hf O Hf O Hf O Gd Y Y O O Y O O Gd O O Gd O Y O O Gd O O O", "tags": "10011010111001110001011000111001110010000001100101111000100010110011111012112111111111122212211122222221211122212221212122211111222121122221112211111111111111111111", "positions_angstrom": [[5.657, 2.347, 12.025], [8.084, 5.656, 6.459], [2.458, 1.23, 7.655], [1.152, 1.284, 11.798], [4.143, 6.226, 9.776], [4.621, 7.228, 5.364], [2.382, 3.257, 9.713], [8.967, 0.831, 7.043], [8.277, 8.642, 12.555], [5.687, 8.438, 10.583], [2.486, 3.761, 11.251], [7.81, 8.662, 6.66], [7.625, 8.585, 8.293], [8.397, 6.977, 10.41], [1.309, 6.469, 11.996], [6.612, 9.25, 9.464], [8.011, 5.58, 8.087], [2.859, 3.557, 5.626], [8.404, 7.239, 6.132], [9.239, 7.92, 11.447], [5.014, 1.647, 7.102], [10.242, 6.95, 12.259], [7.972, 2.482, 11.051], [6.356, 9.006, 6.028], [0.539, 3.223, 7.823], [4.599, 8.04, 7.827], [6.421, 2.983, 10.73], [9.393, 4.554, 10.314], [9.829, 9.241, 10.69], [5.016, 5.669, 5.778], [3.93, 6.607, 8.254], [1.092, 0.61, 10.345], [1.254, 7.386, 9.071], [1.333, 4.843, 11.682], [9.648, 1.973, 6.094], [4.716, 5.544, 7.356], [7.478, 10.21, 10.518], [10.43, 6.488, 8.811], [6.643, 5.344, 5.694], [5.637, 10.237, 8.617], [2.336, 6.854, 8.011], [2.965, 3.714, 7.237], [6.07, 1.26, 8.249], [6.55, 4.554, 10.663], [5.077, 8.881, 12.106], [10.417, 3.417, 6.305], [4.815, 8.59, 6.298], [3.842, 9.76, 16.649], [9.85, 0.458, 8.338], [8.347, 0.772, 13.061], [6.162, 9.944, 12.777], [2.445, 2.284, 12.048], [1.71, 7.211, 10.614], [3.967, 4.629, 5.031], [7.546, 1.38, 7.601], [0.984, 8.976, 8.903], [7.67, 10.136, 12.152], [3.644, 0.997, 6.513], [3.87, 9.921, 6.083], [9.304, 4.615, 6.074], [3.795, 4.327, 11.997], [1.226, 3.705, 5.322], [9.021, 5.847, 9.364], [9.229, 3.447, 11.492], [8.76, 9.914, 6.255], [3.258, 1.998, 5.266], [0.098, 10.12, 9.525], [2.128, 6.97, 13.258], [5.843, 2.303, 9.417], [10.475, 2.424, 11.755], [0.987, 0.386, 13.123], [2.073, 2.758, 8.19], [6.779, 2.142, 18.284], [3.204, 9.143, 22.147], [7.157, 2.538, 13.441], [4.49, 0.124, 19.927], [1.452, 8.029, 22.433], [6.633, 7.626, 18.068], [1.675, 0.392, 18.685], [0.079, 0.753, 16.157], [4.88, 7.93, 20.31], [8.376, 7.696, 20.163], [5.058, 2.803, 20.292], [5.414, 3.394, 16.464], [0.686, 9.716, 17.198], [2.747, 4.473, 19.961], [2.46, 10.417, 16.058], [10.203, 0.116, 23.536], [8.451, 4.213, 23.962], [4.95, 4.213, 23.969], [7.804, 6.872, 15.334], [8.454, 1.408, 23.91], [1.455, 9.467, 23.959], [9.172, 4.748, 16.69], [4.668, 5.349, 19.56], [3.207, 3.549, 18.247], [10.202, 9.143, 22.146], [8.451, 9.465, 23.961], [4.952, 6.656, 23.912], [3.204, 5.363, 23.538], [10.199, 1.366, 21.951], [3.204, 0.112, 23.538], [1.449, 6.657, 23.904], [1.439, 8.272, 20.309], [1.448, 1.409, 23.908], [10.353, 6.895, 19.795], [5.275, 3.692, 18.457], [5.638, 1.498, 14.523], [6.703, 0.114, 23.538], [3.205, 3.893, 22.147], [8.451, 2.778, 22.436], [9.933, 7.813, 17.893], [6.698, 3.894, 22.148], [3.204, 1.366, 21.956], [4.953, 9.464, 23.965], [8.811, 3.792, 18.541], [6.697, 6.617, 21.956], [0.728, 8.378, 15.599], [6.7, 9.145, 22.146], [1.486, 2.845, 20.369], [10.202, 6.616, 21.951], [8.451, 8.029, 22.435], [6.701, 5.362, 23.54], [8.09, 9.002, 18.299], [10.492, 2.661, 18.169], [6.454, 1.357, 16.351], [6.933, 4.886, 18.373], [3.3, 9.118, 19.788], [1.455, 4.215, 23.961], [3.204, 6.616, 21.954], [4.956, 1.407, 23.914], [1.965, 2.722, 14.989], [8.454, 6.654, 23.905], [0.014, 1.397, 19.716], [6.179, 1.056, 19.972], [10.203, 3.891, 22.146], [4.952, 8.026, 22.437], [1.454, 2.778, 22.434], [10.203, 5.363, 23.535], [1.457, 5.734, 19.39], [6.357, 6.615, 19.695], [6.053, 4.204, 13.918], [4.951, 2.776, 22.438], [6.701, 1.368, 21.954], [4.063, 2.915, 13.829], [6.525, 8.53, 14.811], [5.223, 5.901, 11.506], [8.702, 2.444, 20.173], [4.418, 8.896, 15.395], [2.312, 9.035, 14.042], [9.343, 5.208, 19.649], [8.866, 3.775, 13.057], [2.003, 2.08, 17.1], [3.613, 9.431, 12.285], [7.316, 10.067, 19.638], [7.101, 4.75, 15.805], [9.72, 10.317, 18.595], [9.851, 6.706, 15.965], [4.736, 0.521, 17.117], [7.948, 2.513, 15.378], [10.377, 1.953, 14.458], [7.357, 9.966, 16.459], [3.299, 8.773, 17.837], [5.418, 7.556, 13.01]]}, "structure_after_r2SCAN": {"cell_angstrom": [10.5, 10.5, 29.0], "elements": "O Si O Si O O O Si O O Si Si O O Si Si O Si O Si O O O O O O Si O O Si Si O Si O O O O O O O O O Si O Si Si Si Si O O O O O O O O Si Si O O O O Si Si O O Si O O O O Si O O Hf O Hf O O O O O O O Hf Hf O Hf O O O O O O O O O O O Hf O Hf O O O Hf Hf O Hf O Hf O O O O Hf O O O O O Hf Hf Hf O Hf O Hf O O O O O Hf Hf O Hf Hf Hf O Hf O Hf O Gd Y Y O O Y O O Gd O O Gd O Y O O Gd O O O", "tags": "10011010111001110001011000111001110010000001100101111000100010110011111012112111111111122212211122222221211122212221212122211111222121122221112211111111111111111111", "positions_angstrom": [[5.518, 2.543, 11.828], [8.084, 5.656, 6.459], [2.458, 1.23, 7.655], [1.126, 1.356, 11.698], [4.123, 6.256, 9.785], [4.621, 7.228, 5.364], [2.351, 3.324, 9.692], [8.967, 0.831, 7.043], [8.253, 8.763, 12.522], [5.726, 8.439, 10.557], [2.405, 3.854, 11.22], [7.81, 8.662, 6.66], [7.625, 8.585, 8.293], [8.425, 7.039, 10.414], [1.257, 6.504, 12.006], [6.629, 9.261, 9.446], [8.011, 5.58, 8.087], [2.859, 3.557, 5.626], [8.404, 7.239, 6.132], [9.228, 8.012, 11.452], [5.014, 1.647, 7.102], [10.206, 7.053, 12.334], [7.856, 2.613, 10.982], [6.356, 9.006, 6.028], [0.539, 3.223, 7.823], [4.599, 8.04, 7.827], [6.335, 3.151, 10.562], [9.375, 4.587, 10.227], [9.861, 9.312, 10.699], [5.016, 5.669, 5.778], [3.93, 6.607, 8.254], [1.149, 0.669, 10.25], [1.25, 7.389, 9.062], [1.197, 4.885, 11.661], [9.648, 1.973, 6.094], [4.716, 5.544, 7.356], [7.478, 10.267, 10.465], [10.43, 6.488, 8.811], [6.643, 5.344, 5.694], [5.637, 10.237, 8.617], [2.336, 6.854, 8.011], [2.965, 3.714, 7.237], [6.07, 1.26, 8.249], [6.514, 4.71, 10.438], [5.022, 8.949, 12.007], [10.417, 3.417, 6.305], [4.815, 8.59, 6.298], [3.65, 10.096, 16.378], [9.85, 0.458, 8.338], [8.229, 0.931, 12.964], [6.088, 10.032, 12.689], [2.359, 2.389, 12.014], [1.656, 7.233, 10.623], [3.967, 4.629, 5.031], [7.546, 1.38, 7.601], [0.984, 8.976, 8.903], [7.61, 10.228, 12.104], [3.644, 0.997, 6.513], [3.87, 9.921, 6.083], [9.304, 4.615, 6.074], [3.658, 4.5, 11.986], [1.226, 3.705, 5.322], [9.003, 5.904, 9.347], [9.182, 3.501, 11.385], [8.76, 9.914, 6.255], [3.258, 1.998, 5.266], [0.131, 10.147, 9.506], [2.092, 7.005, 13.258], [5.798, 2.39, 9.299], [10.375, 2.419, 11.603], [0.901, 0.442, 12.991], [2.073, 2.758, 8.19], [6.512, 2.66, 17.78], [2.831, 9.51, 21.603], [6.997, 2.713, 13.19], [4.282, 0.486, 19.617], [1.079, 8.396, 21.889], [6.312, 8.069, 17.439], [1.478, 0.677, 18.501], [-0.106, 0.881, 15.935], [4.523, 8.353, 19.786], [7.994, 8.059, 19.613], [4.706, 3.205, 19.734], [4.962, 3.812, 15.925], [0.594, 9.885, 16.931], [2.449, 4.858, 19.478], [2.346, 10.863, 15.768], [9.83, 0.483, 22.992], [8.078, 4.581, 23.418], [4.577, 4.58, 23.425], [7.773, 7.121, 14.966], [8.081, 1.775, 23.367], [1.081, 9.835, 23.415], [9.02, 5.042, 16.321], [4.343, 5.77, 19.023], [2.902, 3.98, 17.774], [9.828, 9.511, 21.602], [8.078, 9.833, 23.418], [4.578, 7.024, 23.368], [2.83, 5.73, 22.994], [9.826, 1.734, 21.407], [2.831, 0.48, 22.994], [1.076, 7.025, 23.36], [1.067, 8.596, 19.804], [1.075, 1.776, 23.364], [10.028, 7.166, 19.29], [4.952, 4.132, 17.914], [5.505, 1.714, 14.278], [6.329, 0.481, 22.994], [2.832, 4.261, 21.603], [8.077, 3.145, 21.892], [9.702, 8.089, 17.424], [6.325, 4.262, 21.604], [2.831, 1.734, 21.412], [4.58, 9.832, 23.421], [8.445, 4.114, 18.094], [6.324, 6.984, 21.412], [0.707, 8.614, 15.347], [6.326, 9.512, 21.602], [1.139, 3.221, 19.832], [9.829, 6.983, 21.407], [8.078, 8.396, 21.891], [6.328, 5.73, 22.996], [7.911, 9.3, 17.872], [10.057, 2.887, 17.729], [6.374, 1.554, 16.042], [6.616, 5.312, 17.809], [2.846, 9.725, 19.413], [1.082, 4.583, 23.417], [2.83, 6.984, 21.41], [4.582, 1.775, 23.37], [1.623, 3.049, 14.762], [8.08, 7.022, 23.362], [-0.379, 1.694, 19.297], [5.897, 1.485, 19.443], [9.83, 4.259, 21.602], [4.579, 8.394, 21.893], [1.081, 3.145, 21.89], [9.83, 5.731, 22.991], [1.121, 6.053, 18.856], [5.928, 7.107, 19.129], [6.016, 4.489, 13.498], [4.578, 3.144, 21.894], [6.328, 1.736, 21.41], [3.901, 3.235, 13.894], [6.321, 8.677, 14.798], [5.228, 5.943, 11.541], [8.3, 2.758, 19.717], [4.185, 9.153, 15.17], [2.238, 9.187, 13.812], [8.979, 5.516, 19.217], [8.832, 3.86, 12.935], [1.649, 2.426, 16.83], [3.551, 9.503, 12.056], [7.059, 10.556, 18.99], [6.963, 5.093, 15.408], [9.57, 10.505, 18.301], [9.83, 6.911, 15.478], [4.7, 0.715, 16.9], [7.748, 2.791, 15.15], [10.133, 2.093, 14.209], [7.31, 10.277, 16.043], [2.897, 9.157, 17.501], [5.302, 7.663, 12.984]]}, "run_times": ["melt and quench of 2 cells with the learned potential PET-MAD, 64 runs (164 atoms): 1,919 to 4,267 s each on 4 vCPUs (AMD EPYC, Intel Xeon).", "r²SCAN relaxation in VASP, 128 runs (164 atoms): 941 to 3,904 s each on 16 vCPUs (AMD EPYC, Intel Xeon).", "HSE06 single point in VASP, 4 runs (164 atoms): 1,253 to 2,311 s each on 16 vCPUs (AMD EPYC, Intel Xeon)."]}